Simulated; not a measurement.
{"formula": "Cs3SnGe2Cl9", "space_group": "P-3m1", "property": "Mössbauer parameters", "of": {"nucleus": "119Sn"}, "method": {"name": "r²SCAN+rVV10", "program": "dft", "known_error": "In our tests its isomer shifts missed 27 measured ones by 0.12 mm/s on average, and its splittings were typically a quarter off, and too large for tin(II)."}, "notes": ["The parameters are for atoms at rest. Velocities are for the γ ray of 23.87 keV. The splitting has the sign of eQVzz, for the excited level's tabulated quadrupole moment Q of −132 mb (Stone, IAEA, INDC(NDS)-0833, 2021).", "The isomer shift is against CaSnO₃ or SnO₂, from the density at the nucleus by a straight line that is fitted to the measured shifts of 27 sites. How well it ranks similar crystals hasn't been tested.", "Spin–orbit coupling is left out, which can move the gradients at and beside Sn. In our tests it moved some heavy elements' by next to nothing, and Bi's in Bi₂Se₃ by over half.", "The remaining notes are on the crystal's structure and ground state.", "With spin–orbit coupling a gap in r²SCAN+rVV10 is usually too narrow, so it needn't be nearer the real one than the gap without."], "caution": "The crystal's structure or ground state is in some doubt; see the notes after the results.", "values": {"sites": {"Sn": {"isomer_shift_mm_per_s": 4.14, "quadrupole_splitting_mm_per_s": 0.01, "Vzz_1e21_V_per_m2": -0.165, "asymmetry": 0, "Vzz_axis": "along c"}}}, "structure": {"cell": {"a": 7.529, "c": 9.227}, "sites": [["Cs", "1a", 0, 0, 0], ["Cs", "2d", "1/3", "2/3", 0.3285], ["Sn", "1b", 0, 0, 0.5], ["Ge", "2d", "1/3", "2/3", 0.8398], ["Cl", "3e", 0.5, 0, 0], ["Cl", "6i", 0.1718, 0.8282, 0.6735]], "relaxed_in": "r²SCAN+rVV10", "starting_structure": "a calculated one from the Alexandria database"}, "ground_state": {"method": "r²SCAN+rVV10", "program": "dft", "energy_above_hull_meV_per_atom": 43, "magnetic_order": "none"}, "notes_on_the_results": {"notes": ["By Löwdin's projections, Sn's valence shell holds 1.87 s and 1.42 p electrons, of which the p orbital along the axis of Vzz holds 0.47 electrons, and the two across it 0.47 each on average. These counts move charge from anions to cations, so they compare only between sites with like neighbours, and to about 0.03 electron. In our tests an imbalance of under 0.2 electron followed the gradient poorly. In a few test crystals an s electron was worth about +3.6 mm/s of shift, and a p electron −0.4.", "The remaining notes are on the crystal's structure and ground state.", "At its size, the gap in r²SCAN+rVV10 is typically 20 to 40% too narrow, by our tests, and can be under half the real one."]}, "run_times": {"this_property": ["r²SCAN+rVV10 single point with electric field gradients (15 atoms, 100 k-points): 17 s on 4 vCPUs (AMD EPYC).", "r²SCAN+rVV10 single point (15 atoms, 100 k-points): 21 s on 4 vCPUs (AMD EPYC).", "Together these used 2.5 vCPU-minutes."]}}